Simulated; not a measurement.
{"formula": "Rb2InGaBr6", "space_group": "Fm-3m", "property": "electric field gradients and quadrupole couplings", "method": {"name": "r²SCAN+rVV10", "program": "dft", "known_error": "In our tests on 74 crystals, 83 quadrupole couplings of various elements lay typically 10% from the measured ones, and within 25% four times in five, though small ones can be far off."}, "notes": ["The gradients are for atoms at rest. Vzz is the tensor's principal value of largest size. A coupling is the size of eQVzz/h, for the isotope's tabulated quadrupole moment Q (Stone, IAEA, INDC(NDS)-0833, 2021).", "Spin–orbit coupling is left out, which can move the gradients at and beside In. In our tests it moved some heavy elements' by next to nothing, and Bi's in Bi₂Se₃ by over half."], "caution": "The crystal's structure or ground state is in some doubt; see the notes after the results.", "values": {"sites": {"Rb": {"Vzz_1e21_V_per_m2": 0.0}, "In": {"Vzz_1e21_V_per_m2": 0.0}, "Ga": {"Vzz_1e21_V_per_m2": 0.0}, "Br": {"Vzz_1e21_V_per_m2": 28.0, "asymmetry": 0.0, "Vzz_axis": "along ⟨100⟩ (along its bonds to Ga and In)", "isotope": "79Br", "quadrupole_coupling_size_MHz": 209, "highest_NQR_line_MHz": 105}}}, "structure": {"cell": {"a": 11.078}, "sites": [["Rb", "8c", 0.25, 0.25, 0.25], ["In", "4a", 0, 0, 0], ["Ga", "4b", 0.5, 0.5, 0.5], ["Br", "24e", 0.2422, 0, 0]], "relaxed_in": "r²SCAN+rVV10", "starting_structure": "a calculated one from the Open Quantum Materials Database"}, "ground_state": {"method": "r²SCAN+rVV10", "program": "dft", "energy_above_hull_meV_per_atom": 76, "magnetic_order": "none"}, "notes_on_the_results": {"notes": ["Among the atoms of Br, Vzz lies along 3 different directions.", "By Löwdin's projections, Br's p orbital along the axis of Vzz holds 1.60 electrons, and the two across it 1.93 each on average. These counts move charge from anions to cations, so they compare only between sites with like neighbours, and to about 0.03 electron. In our tests such counts followed large changes of a gradient, but not always those of about 10%.", "The remaining notes are on the crystal's structure and ground state.", "At its size, the gap in r²SCAN+rVV10 is typically 20 to 40% too narrow, by our tests, and can be under half the real one."]}, "run_times": {"this_property": ["r²SCAN+rVV10 single point with electric field gradients (10 atoms, 5×5×5 k-mesh): 6 s on 4 vCPUs (AMD EPYC).", "r²SCAN+rVV10 single point (10 atoms, 5×5×5 k-mesh): 9 s on 4 vCPUs (AMD EPYC).", "Together these used 60 vCPU-seconds."]}}